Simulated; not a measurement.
{"film": "amorphous In–Zn oxide (In:Zn = 5:1)", "defect": "one H in an oxygen vacancy", "method": "Plane-wave PAW DFT in VASP 6.6.1, with the potentials In_d, Ga_d_GW, Zn, O and H, at 450 eV, in a periodic amorphous cell of about 72 metal atoms, made self-consistent at the one k-point (¼, ¼, ¼). Each run begins with a rough one in PBEsol, which in a charged cell gives a BRMIX warning, as it starts from neutral atoms. Every run is a single point at a structure that r²SCAN relaxed in our DFT code, in a cell that a learned potential had quenched. A defect's structure is a minimum from a search about one site. It needn't be the lowest there, nor its charge the stable one. The cell has one defect for about 100 O, and a uniform background cancels any charge. Its O are matched to the perfect film's by the least movement, which also names any vacant site, and a distance from the defect is from the nearest of that site and its H. r²SCAN and LAK are meta-GGAs, and HSE06 is a screened hybrid. A quadrupole coupling, as NMR sees it, is C_Q = eQV_zz/h, where V_zz is the largest principal value in size of the electric field gradient at the nucleus, with the atoms at rest and no spin. η is that tensor's asymmetry, from 0 to 1, and near 1 the sign of C_Q means little. Q is 2.85783 for ²H, −25.58 for ¹⁷O, 772 for ¹¹⁵In, 107 for ⁷¹Ga and 122 for ⁶⁷Zn, in mb (Pyykkö, Mol. Phys. 116, 1328, 2018), the last good to 8%. The cores are frozen, so their polarisation is left out. The atoms described are any H, any hydroxyl's O, the nearest metal to any H on metal and, where electrons are trapped, the nearby metal or pair of metals whose spheres gain most s electrons in r²SCAN. Beside an H, those must also match the metals that hold the electrons in our DFT code. If that leaves no O or no metal, the most changed one is added, which is that within 4 Å whose 1s level the defect moves most, up or down. In, Ga and Zn count as bonded to O within 2.65, 2.35 and 2.5 Å, and to H within 2.45, 2.2 and 2.25, and H to O within 1.3.", "film's_making": "The film is modelled by 7 cubic, periodic and stoichiometric cells of 174 atoms, with no surface and no hydrogen of their own. A learned potential cooled each from a melt, at 30 K/ps from 1,900 to 700 K, at no pressure. Most compositions were cooled more slowly, but those like this one then tend to crystallise. 1 more of this film's cells was dropped for beginning to crystallise. r²SCAN relaxed the cells to zero pressure, though a cube keeps a shear stress of about 1 GPa, and aged them: it put a vacancy (neutral, and +2) or a proton at each O, or a hydride beside each metal atom, relaxed, undid that and relaxed again, and kept any form that was over 0.04 eV lower with no O–O or metal–metal bond. A wider search can still find lower ones. A sputtered or ALD film isn't made so, and its structure may differ.", "known_errors": "Against PySCF's r²SCAN with all electrons in 11 small molecules, the gradients at In, Ga and Zn were on average 10 to 12% too small with the usual potentials, and 2 to 4% with semicore ones, which free the next s and p shells. With either they were about 4% too small at O, and 3% too large at H. In four cells of amorphous InGaZnO₄, semicore potentials raised In's by 10%, Ga's by 9% and Zn's by 4%. No value here is corrected for that. In five defects' cells with the usual potentials, a cutoff of 600 eV or four k-points moved an element's in r²SCAN by under 1% on average. No larger cell was tried, and no second code has repeated a film.", "lab_check": "Against seven measured couplings of Zn, Ga and O in crystalline oxides and hydroxides, r²SCAN's median miss was 20%, which misses our bar of 15%, LAK's 20% and HSE06's 18%. r²SCAN's were 20 to 26% too small at three Ga, 43% at the one Zn, and up to 17% too large at three O. With semicore potentials, which we tried afterwards, its median miss was 18%. We found none at In or H, or in a film.", "series": "Quadrupole couplings: single H atoms in oxygen vacancies in amorphous In–Zn oxide (In:Zn = 5:1)", "cell": {"name": "cell 5, site 113", "atoms_with_no_defect": "In60 Zn12 O102", "side_Å": 13.24, "film's_density_g/cm³": 6.63}, "charge": "−1", "hydrogen_is": "H on metal", "metals_about_the_vacant_site_in_the_perfect_film": "In3", "atoms_within_4_Å_of_the_defect_or_described_below,_by_their_numbers_in_this_cell,_xyz_in_Å": "the vacant site: -0.17 0.14 -0.16; H 173: 0.00 0.00 0.00; In 50: -0.18 0.77 1.59; In 37: -0.52 -1.54 -1.11; O 116: -0.82 2.53 0.47; O 168: 1.74 -1.76 -0.82; O 76: -0.94 -2.53 0.69; O 74: -0.09 -0.58 -3.07; O 156: -2.51 -1.01 -1.69; O 85: 0.11 2.24 -2.46; O 99: 1.60 1.66 2.26; Zn 62: 3.26 -0.67 -0.06; O 130: 0.42 -0.53 3.29; In 1: -2.78 2.25 -0.57; Zn 68: -2.44 -1.86 1.63; O 145: -1.94 1.09 2.72; In 31: 0.45 3.51 -0.94; Zn 65: 1.94 -2.86 0.79; O 120: 2.98 -1.30 1.80; In 13: 1.21 0.90 -3.55; O 109: -3.82 -0.78 0.90; In 16: -2.22 -0.15 -3.56; O 172: -2.89 1.74 -2.60", "about_this_form": ["In r²SCAN this form's highest filled level lies over the conduction edge or within 0.3 eV of it, so in a larger cell the band may take its electrons.", "The perfect film here is a lower form of the cell, to which the search for this defect led.", "Its H is bonded as at charge +1, and metals nearby trap the two further electrons. Except in Ga-rich films with no In, such forms nearly always lie over their site's form at +1 in HSE06, even with the Fermi level at the conduction edge."], "nuclei": [{"nucleus": "²H of atom 173", "is": "an H on metal", "neighbours_(and_how_many_O_each_metal_has)": "In at 1.77 Å (4 O), In at 1.97 Å (5 O); nearest O at 2.61 and 2.70 Å", "C_Q_MHz": {"r²SCAN": 0.077, "LAK": 0.08, "HSE06": 0.078}, "η": {"r²SCAN": 0.13, "LAK": 0.12, "HSE06": 0.13}}, {"nucleus": "¹⁷O of atom 109", "is": "the most changed O within 4 Å", "neighbours_(and_how_many_O_each_metal_has)": "Zn at 1.90 Å (4 O), In at 2.14 Å (5 O), In at 2.17 Å (6 O), In at 2.48 Å (7 O)", "from_the_defect_Å": 3.91, "in_the_perfect_film": "Zn at 2.02 Å (4 O), In at 2.09 Å (5 O), In at 2.16 Å (5 O), In at 2.47 Å (6 O)", "moved_from_there_Å": 0.94, "in_the_perfect_film_in_r²SCAN": {"C_Q_MHz": -3.11, "η": 0.48}, "C_Q_MHz": {"r²SCAN": 2.74, "LAK": 2.57, "HSE06": 2.79}, "η": {"r²SCAN": 0.23, "LAK": 0.28, "HSE06": 0.29}}, {"nucleus": "¹¹⁵In of atom 50", "is": "the nearest metal to an H on metal", "neighbours": "O at 2.11, 2.11, 2.17 and 2.22 Å; H at 1.77 Å; nearest metal Zn at 3.18 Å", "from_the_defect_Å": 1.77, "in_the_perfect_film": "O at 2.04, 2.08, 2.15, 2.20 and 2.22 Å; nearest metal In at 3.10 Å", "moved_from_there_Å": 0.19, "in_the_perfect_film_in_r²SCAN": {"C_Q_MHz": 173, "η": 0.92}, "C_Q_MHz": {"r²SCAN": -171, "LAK": -167, "HSE06": -177}, "η": {"r²SCAN": 0.64, "LAK": 0.64, "HSE06": 0.67}}, {"nucleus": "¹¹⁵In of atom 1", "is": "a metal with a share of the trapped electrons", "neighbours": "O at 2.10, 2.17 and 2.24 Å; nearest metal In at 2.78 Å", "from_the_defect_Å": 3.39, "in_the_perfect_film": "O at 2.06, 2.10, 2.16, 2.18 and 2.26 Å; nearest metal In at 3.10 Å", "moved_from_there_Å": 1.47, "s_electrons_gained_in_r²SCAN": 0.24, "in_the_perfect_film_in_r²SCAN": {"C_Q_MHz": -240, "η": 0.71}, "C_Q_MHz": {"r²SCAN": -416, "LAK": -431, "HSE06": -440}, "η": {"r²SCAN": 0.98, "LAK": 0.92, "HSE06": 0.95}}], "other_atoms_within_4_Å": {"columns": "the atom (and its neighbours), its distance from the defect in Å, C_Q in MHz in the perfect film in r²SCAN, the same here in r²SCAN, LAK and HSE06, and η here in r²SCAN", "rows": ["In 37 (5 O and 1 H, was 6 O) 1.96 -227 -108 -106 -116 0.35", "O 116 (In3Zn) 2.56 1.97 -1.46 -1.36 -1.55 0.44", "O 168 (InZn3) 2.61 -2.35 -2.59 -2.48 -2.65 0.76", "O 76 (In2Zn) 2.78 4.29 4.47 4.15 4.69 0.31", "O 74 (In4) 3.00 -2.23 -2.59 -2.40 -2.74 0.27", "O 156 (In3, was In4) 3.02 -2.48 5.02 4.59 5.35 0.52", "O 85 (In3) 3.13 3.88 5.08 4.71 5.34 0.54", "O 99 (In4) 3.23 2.93 2.78 2.69 2.83 0.53", "Zn 62 (4 O) 3.33 38.4 36.5 37.2 36.8 0.15", "O 130 (In3Zn) 3.36 2.24 2.37 2.22 2.53 0.30", "Zn 68 (4 O) 3.48 14.9 24.5 25.1 25.2 0.84", "O 145 (In3) 3.51 3.46 2.96 2.71 3.22 0.35", "In 31 (5 O, was 6 O) 3.52 -283 -269 -266 -282 0.49", "Zn 65 (5 O) 3.54 -23.2 -24.6 -25.0 -25.7 0.25", "O 120 (In2Zn2) 3.72 3.67 3.63 3.42 3.82 0.40", "In 13 (4 O) 3.74 273 300 295 315 0.52", "In 16 (6 O) 3.99 151 193 190 205 0.65", "O 172 (In4) 3.99 -3.24 0.83 0.78 0.83 0.84"]}, "run_times": ["r²SCAN ground state, with core levels and field gradients, in VASP, 2 runs (174 atoms): 610 to 719 s each on 16 vCPUs (AMD EPYC).", "LAK ground state, with core levels and field gradients, in VASP (174 atoms): 861 s on 16 vCPUs (AMD EPYC).", "HSE06 ground state, with core levels and field gradients, in VASP (174 atoms): 2,064 s on 16 vCPUs (AMD EPYC)."]}